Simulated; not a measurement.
{"formula": "MnSbO4", "space_group": "Cmmm", "property": "magnetic ground state among collinear orders", "method": {"name": "r²SCAN+U+rVV10 (U = 1.7 eV on Mn)", "program": "dft", "known_error": "On oxides and halides with a U in our tests, it told rightly whether a magnet has a net moment or is an antiferromagnet in 158 of 184, missed measured ordered moments by 0.3 μB on average, and gave an order to 10 of 11 that really have none. Its competing phases and elements may have used any of our builds. Put on one zero, their energies agreed within 0.13 meV per atom in nine of ten, but about one magnetic run in fifty ended in another state."}, "notes": ["The moments are spins alone, and a site's is that within a sphere whose radius is about 0.4 of its atom's shortest bond.", "The values with spin–orbit coupling rest on a further run, with no atom moved and the spins started along c. All the others leave it out.", "In our tests on oxides, the gap in r²SCAN with a U missed measured ones by 0.5 eV on average, and was about as often too wide as too narrow."], "caution": "Some of these results are doubtful; see the notes after them.", "structure": {"cell": {"a": 6.427, "b": 7.011, "c": 3}, "sites": [["Mn", "2a", 0, 0, 0], ["Sb", "2c", 0.5, 0, 0.5], ["O", "4h", 0.1907, 0, 0.5], ["O", "4i", 0, 0.3151, 0]], "relaxed_in": "r²SCAN+U+rVV10 (U = 1.7 eV on Mn)", "starting_structure": "a calculated one from the Materials Project"}, "values": {"magnetic_order": "antiferromagnetic", "kind_of_order_is_decided_in_this_method": true, "net_moment_μB_per_formula_unit": 0.0, "site_moments_μB": {"Mn": [3.36, -3.36]}, "with_spin_orbit": {"sizes_of_spin_moments_μB": {"Mn": 3.36}}, "without_it_on_the_same_k_points": {"sizes_of_spin_moments_μB": {"Mn": 3.36}}, "list_of_orders": [{"order": "the ground state's order (spins opposed in all of the Mn–Mn pairs at 3.00 Å and half at 4.76 Å)", "energy_meV_per_magnetic_atom": -44}, {"order": "spins opposed in all of the Mn–Mn pairs at 3.00 Å and all at 4.76 Å", "energy_meV_per_magnetic_atom": -38}, {"order": "spins opposed in all of the Mn–Mn pairs at 3.00 Å and none at 4.76 Å", "energy_meV_per_magnetic_atom": -34}, {"order": "spins opposed in half of the Mn–Mn pairs at 3.00 Å and all at 4.76 Å", "energy_meV_per_magnetic_atom": -21}, {"order": "parallel spins", "energy_meV_per_magnetic_atom": 0}]}, "ground_state": {"method": "r²SCAN+U+rVV10", "program": "dft", "energy_above_hull_meV_per_atom": 0}, "notes_on_the_results": {"notes": ["By their coarse meshes of k-points, the list's energies can be several meV off.", "The crystal's relaxation moved far from the starting structure.", "The crystal's relaxation began in space group P2/m with 6 atoms in the primitive cell, and ended within 0.03 Å of the higher symmetry of space group Cmmm.", "The crystal's strongest bonds, judged by their lengths, formed layers before its relaxation, and now form a three-dimensional network.", "Only estimates put some other structures of this formula higher, so one may still be lower. They rest partly on a stored DFT result in the DFT code's r²SCAN+U, shifted by a fit to the scale of the DFT code's r²SCAN+U+rVV10, and partly on a structure that a learned potential relaxed, and DFT didn't.", "Spins are opposed in all of the Mn–Mn pairs at 3.00 Å. The spins form alternating (1 −1 1) layers, 2.5 Å apart.", "This is the lowest state found from 12 collinear starts. The list's distances and energies, per Mn, are from rougher runs with fewer k-points, on the structure relaxed from parallel spins. With the two compared states relaxed and with the full k-points, this state lies 44 meV per Mn below parallel spins. The list leaves out further states, from −17.5 up.", "The electrons with a U may settle in several states, and this is the lowest that a search found in this cell."]}}